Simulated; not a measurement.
{"material": "amorphous SiO₂/largely crystalline HfO₂ with an oxide layer of 50% P and 50% Yb, at 3.6×10¹⁴ cations/cm²", "family": "thinner and thicker dipole layers between amorphous silica and largely crystalline hafnia", "design": {"dopant": "P", "codopant": "Yb", "share": 50, "cations": 4}, "added_cations_1e14_per_cm2": {"P": 1.81, "Yb": 1.81}, "method": "Learned potentials made this structure. NEP89 quenched the two films, and PET-MAD relaxed them, and then, with every mass set to 25 u, melted the middle of the stack at 5000 K, held it at 3200 K for 4.5 ps, cooled it to 1400 K in 9 ps and then to 100 K, and relaxed it. r²SCAN in VASP at 420 eV (PAW, Γ point, dipole correction) then relaxed it for up to 12 steps, towards 0.12 eV/Å. Atoms tagged 0 stayed where the potentials put them, and those tagged 2 moved as one body. A threshold shift is the vacuum step of a blank, which is the same stack with a layer of HfO₂, less this stack's. The learned potential is poor for open 4f shells, so it melted Lu in place of Yb, and only the DFT relaxation tells the two apart. There Yb is trivalent, with its 4f electrons held in the core, so their levels are left out of the gap. In trials with P alone, at eight cations a cell, no chain of bonds joined the silica to the hafnia in 3 of 16 cells. The shift of such a cell is that of two separate faces with the oxide between them, and not of a bonded gate stack. Our DFT code has no PAW file of Eu, Gd or Yb with 4f in the core, so VASP calculated these cells. The undoped ones are our DFT code's. The blank's layer has as many cations as this one. What HSE06 adds to the blank is taken from a blank with eight. No cell was tested for whether bonds still join the silica to the hafnia.", "check_against_measurements": "At this dose the method failed its check. With La, Al and Y, mean shifts from the blank were 0.165 V off, where predicting no shift gives 0.166, though the three came out in the measured order. From the stack with no layer, which wasn't the check's zero, they were 0.05 V off. The measured values were interpolated or scaled from other doses, and the other elements and quantities are unchecked at this one. No measured shift was compared for P. No measured shift was compared for Yb.", "limits": "There is no silicon channel, gate metal or fixed charge, and the layer was put at the interface by hand. The potentials have no explicit long-range electrostatics. PET-MAD's energies favour large dipoles more than r²SCAN's do, so it probably exaggerates differences between layers. The slab's free faces can set its gap. The melt's height is fixed by an assumed volume for each oxide, which the added thickness mostly repeats.", "note": "This is one small glass. Its step scatters from glass to glass by 0.6 to 1.2 V, depending on the layer, so only the mean of many is a prediction. A state's shares are of its weight inside VASP's PAW spheres, and another division would give other shares.", "zero_of_the_shifts": "The blank only adds HfO₂ to HfO₂, which should shift nothing, yet its vacuum step lies 0.21 ± 0.05 V from that of the stack with no layer, for an unknown cause. So the zero of these shifts is unsure by about that much, and those from the blank were mostly more negative than the measured ones. This layer's mean shift is negative from the blank and positive from the stack with no layer, so the calculation doesn't show which way it moves a threshold.", "threshold_shift_of_all_cells_V": {"mean": -0.205, "standard_error": 0.078, "cells": 126, "mean_from_the_stack_with_no_layer": 0.014}, "r2SCAN": {"vacuum_step_hafnia_less_silica_eV": -1.705, "slab_gap_eV": 1.921, "highest_filled_state_shares": {"O": 0.98, "Si": 0.02, "Hf": 0.0, "P": 0.0, "Yb": 0.0}, "lowest_empty_state_shares": {"O": 0.25, "Si": 0.0, "Hf": 0.75, "P": 0.0, "Yb": 0.0}, "threshold_shift_V": 0.003, "largest_force_left_eV_per_angstrom": 0.304, "dopants": {"P": {"effective_coordination_number": 3.96, "oxygen_bond_angstrom": 1.529, "share_of_its_oxygens_on_Si": 0.25, "share_of_its_oxygens_on_Hf": 0.75}, "Yb": {"effective_coordination_number": 4.28, "oxygen_bond_angstrom": 2.13, "share_of_its_oxygens_on_Si": 0.44, "share_of_its_oxygens_on_Hf": 0.78}}, "Si_O_Si_bridges": 41, "oxygens_on_one_Si": 14, "O_O_bonds": 0}, "structure_from_the_learned_potentials": {"cell_angstrom": [10.5, 10.5, 28.0], "elements": "O Si Si O O Si Si O O Si O O Si O O O O O Si O O O O O O O O O Si O O Si O O O Si Si O O O Si O O O Si O O Si O O Si Si Si O Si O O O O Si O O Si Si Si O Si Si O O O O O O Hf O Hf Hf O O O O Hf Hf O Hf O O O O O O Hf Hf O O Hf Hf O O Hf O O Hf Hf O O O O Hf Hf O O Hf O O Hf O O O O O Hf O O Hf O Hf O Hf O O O O Hf O O O Hf O O O O Hf O P Yb O O O O O O P O Yb", "tags": "011101000001011010001111010101010000000011110111101000111001010111011001112211222121221112221211221122122221111211211122121212111222221211221121111111111111", "positions_angstrom": [[0.079, 10.281, 7.59], [5.96, 1.448, 10.971], [7.749, 5.163, 10.449], [1.012, 3.56, 9.745], [1.404, 2.57, 7.386], [6.918, 3.425, 8.989], [5.028, 10.358, 6.954], [2.867, 2.865, 5.276], [10.083, 4.404, 7.61], [9.795, 4.608, 5.998], [2.537, 8.238, 8.358], [8.341, 3.671, 9.797], [1.362, 2.436, 5.765], [8.273, 8.598, 11.395], [5.867, 10.264, 10.978], [9.0, 10.304, 5.431], [8.523, 6.487, 9.75], [5.268, 10.115, 8.533], [1.043, 3.939, 8.186], [8.203, 4.44, 5.647], [8.6, 9.1, 8.853], [6.56, 5.091, 15.189], [10.051, 2.575, 11.846], [1.663, 6.935, 10.231], [4.459, 1.349, 6.651], [3.876, 0.387, 19.135], [0.972, 0.906, 5.374], [4.025, 8.325, 10.422], [0.024, 10.211, 5.952], [0.569, 4.945, 11.874], [4.045, 9.175, 6.421], [3.486, 2.298, 12.767], [6.815, 3.069, 7.43], [0.403, 8.743, 5.431], [2.076, 5.134, 7.791], [9.358, 0.05, 8.642], [3.682, 5.298, 8.013], [0.218, 3.483, 5.238], [10.279, 6.094, 5.548], [7.656, 1.917, 5.311], [3.273, 6.858, 10.471], [10.42, 8.301, 16.701], [7.626, 5.281, 11.997], [2.163, 2.81, 11.984], [0.621, 7.326, 6.171], [3.861, 5.655, 9.582], [4.628, 1.923, 11.679], [5.31, 9.147, 9.848], [6.4, 7.999, 9.653], [2.228, 7.192, 5.961], [0.626, 8.04, 18.134], [4.264, 2.882, 6.122], [7.805, 0.562, 6.176], [8.265, 0.832, 7.721], [9.015, 1.398, 11.524], [6.075, 2.15, 9.558], [6.378, 4.89, 9.458], [6.435, 10.212, 6.172], [4.238, 3.925, 7.379], [0.346, 5.771, 13.231], [4.31, 6.599, 7.259], [0.459, 9.098, 9.958], [3.308, 7.849, 6.969], [0.823, 3.455, 11.344], [1.09, 7.948, 9.041], [9.437, 0.853, 10.043], [7.058, 3.302, 5.859], [8.005, 8.009, 9.882], [3.2, 9.54, 16.283], [5.545, 3.432, 5.242], [0.199, 7.421, 7.756], [2.853, 8.098, 13.521], [4.133, 5.501, 16.838], [4.299, 6.173, 14.325], [4.235, 3.782, 21.237], [0.353, 3.784, 22.711], [4.466, 9.054, 17.727], [10.347, 5.387, 18.53], [5.65, 5.536, 20.754], [3.121, 5.531, 20.948], [2.795, 0.28, 22.759], [8.071, 8.575, 14.415], [6.898, 2.03, 22.337], [7.079, 9.648, 12.874], [8.372, 5.532, 20.949], [6.899, 9.03, 22.337], [1.613, 4.236, 18.092], [9.19, 0.198, 12.627], [7.392, 1.63, 11.734], [8.044, 7.28, 22.761], [5.604, 3.784, 22.709], [5.648, 2.034, 20.751], [2.593, 9.817, 14.492], [1.65, 9.029, 22.338], [8.645, 0.317, 16.459], [8.135, 2.725, 16.009], [1.649, 5.53, 22.339], [4.236, 7.282, 21.238], [9.532, 3.642, 19.092], [9.118, 5.467, 17.027], [1.649, 2.031, 22.337], [0.354, 0.284, 22.71], [6.495, 0.509, 14.235], [9.486, 3.781, 21.237], [9.486, 7.283, 21.237], [0.353, 7.286, 22.713], [0.399, 2.035, 20.753], [0.644, 9.864, 14.29], [10.072, 0.598, 18.913], [8.456, 4.558, 15.451], [3.356, 5.586, 18.532], [3.122, 9.03, 20.949], [2.043, 1.79, 17.811], [6.755, 1.167, 16.018], [8.045, 0.28, 22.76], [4.244, 3.732, 19.078], [9.548, 9.424, 15.4], [5.326, 2.649, 16.53], [2.794, 7.278, 22.762], [3.121, 2.033, 20.948], [5.665, 8.115, 16.588], [8.371, 9.032, 20.949], [5.22, 1.962, 18.571], [2.795, 3.78, 22.762], [5.693, 8.412, 13.188], [9.485, 0.282, 21.236], [7.198, 1.967, 18.358], [4.623, 4.2, 15.434], [1.533, 6.657, 18.078], [4.234, 0.282, 21.236], [5.603, 0.286, 22.71], [0.4, 5.536, 20.754], [8.371, 2.033, 20.947], [5.603, 7.285, 22.712], [1.578, 0.544, 19.259], [0.4, 9.035, 20.753], [5.64, 0.205, 17.389], [4.133, 3.412, 13.71], [6.9, 5.53, 22.338], [5.65, 9.034, 20.754], [9.903, 7.364, 19.051], [4.084, 7.385, 19.023], [8.045, 3.78, 22.761], [9.091, 2.022, 17.88], [0.165, 2.856, 16.628], [1.623, 3.068, 17.032], [6.212, 7.259, 14.825], [9.922, 4.956, 14.245], [1.905, 5.802, 13.919], [1.61, 9.28, 18.437], [10.468, 7.29, 13.034], [2.597, 3.359, 15.939], [3.132, 0.932, 13.581], [3.14, 6.595, 13.455], [3.46, 6.264, 11.992], [10.314, 8.993, 11.944]]}, "structure_after_r2SCAN": {"cell_angstrom": [10.5, 10.5, 28.0], "elements": "O Si Si O O Si Si O O Si O O Si O O O O O Si O O O O O O O O O Si O O Si O O O Si Si O O O Si O O O Si O O Si O O Si Si Si O Si O O O O Si O O Si Si Si O Si Si O O O O O O Hf O Hf Hf O O O O Hf Hf O Hf O O O O O O Hf Hf O O Hf Hf O O Hf O O Hf Hf O O O O Hf Hf O O Hf O O Hf O O O O O Hf O O Hf O Hf O Hf O O O O Hf O O O Hf O O O O Hf O P Yb O O O O O O P O Yb", "tags": "011101000001011010001111010101010000000011110111101000111001010111011001112211222121221112221211221122122221111211211122121212111222221211221121111111111111", "positions_angstrom": [[0.079, 10.281, 7.59], [6.015, 1.455, 10.972], [7.756, 5.179, 10.465], [1.068, 3.563, 9.747], [1.404, 2.57, 7.386], [6.938, 3.449, 8.985], [5.028, 10.358, 6.954], [2.867, 2.865, 5.276], [10.083, 4.404, 7.61], [9.795, 4.608, 5.998], [2.537, 8.238, 8.358], [8.354, 3.692, 9.807], [1.362, 2.436, 5.765], [8.292, 8.649, 11.421], [5.86, 10.284, 10.979], [9.0, 10.304, 5.431], [8.54, 6.511, 9.796], [5.268, 10.115, 8.533], [1.043, 3.939, 8.186], [8.203, 4.44, 5.647], [8.592, 9.113, 8.868], [6.657, 5.195, 15.216], [10.124, 2.594, 11.828], [1.686, 6.937, 10.24], [4.459, 1.349, 6.651], [4.044, 0.405, 19.116], [0.972, 0.906, 5.374], [4.033, 8.331, 10.426], [0.024, 10.211, 5.952], [0.711, 4.947, 11.899], [4.045, 9.175, 6.421], [3.586, 2.36, 12.804], [6.815, 3.069, 7.43], [0.403, 8.743, 5.431], [2.076, 5.134, 7.791], [9.358, 0.05, 8.642], [3.682, 5.298, 8.013], [0.218, 3.483, 5.238], [10.279, 6.094, 5.548], [7.656, 1.917, 5.311], [3.298, 6.852, 10.472], [10.496, 8.388, 16.676], [7.618, 5.279, 12.012], [2.247, 2.781, 11.988], [0.621, 7.326, 6.171], [3.871, 5.646, 9.581], [4.748, 1.982, 11.743], [5.317, 9.162, 9.857], [6.412, 8.014, 9.693], [2.228, 7.192, 5.961], [0.747, 8.095, 18.077], [4.264, 2.882, 6.122], [7.805, 0.562, 6.176], [8.265, 0.832, 7.721], [9.12, 1.392, 11.517], [6.113, 2.168, 9.569], [6.399, 4.918, 9.448], [6.435, 10.212, 6.172], [4.238, 3.925, 7.379], [0.458, 5.752, 13.264], [4.31, 6.599, 7.259], [0.454, 9.074, 9.964], [3.308, 7.849, 6.969], [0.918, 3.456, 11.349], [1.095, 7.934, 9.042], [9.508, 0.863, 10.028], [7.058, 3.302, 5.859], [8.016, 8.032, 9.918], [3.378, 9.453, 16.223], [5.545, 3.432, 5.242], [0.199, 7.421, 7.756], [2.883, 8.138, 13.424], [4.206, 5.575, 16.808], [4.398, 6.299, 14.313], [4.412, 3.834, 21.198], [0.53, 3.837, 22.672], [4.642, 9.101, 17.704], [10.485, 5.442, 18.5], [5.827, 5.589, 20.715], [3.298, 5.584, 20.91], [2.972, 0.333, 22.721], [8.184, 8.679, 14.371], [7.076, 2.083, 22.298], [7.161, 9.79, 12.892], [8.549, 5.585, 20.91], [7.076, 9.083, 22.298], [1.739, 4.289, 18.09], [9.323, 0.213, 12.64], [7.479, 1.533, 11.707], [8.221, 7.333, 22.722], [5.781, 3.837, 22.67], [5.825, 2.087, 20.713], [2.756, 9.83, 14.459], [1.827, 9.082, 22.3], [8.78, 0.41, 16.437], [8.288, 2.842, 16.068], [1.826, 5.583, 22.301], [4.413, 7.334, 21.199], [9.673, 3.703, 19.069], [9.304, 5.521, 16.97], [1.826, 2.083, 22.298], [0.531, 0.337, 22.672], [6.704, 0.697, 14.219], [9.664, 3.834, 21.198], [9.663, 7.336, 21.198], [0.53, 7.339, 22.674], [0.576, 2.088, 20.715], [0.805, 9.894, 14.319], [10.248, 0.663, 18.888], [8.549, 4.634, 15.432], [3.476, 5.646, 18.518], [3.299, 9.083, 20.91], [2.288, 1.859, 17.862], [6.909, 1.278, 16.023], [8.222, 0.333, 22.721], [4.393, 3.8, 19.06], [9.663, 9.518, 15.368], [5.485, 2.769, 16.515], [2.971, 7.331, 22.723], [3.298, 2.086, 20.909], [5.899, 8.161, 16.648], [8.548, 9.085, 20.91], [5.34, 2.02, 18.521], [2.972, 3.833, 22.724], [5.697, 8.681, 13.34], [9.662, 0.335, 21.197], [7.317, 1.978, 18.329], [4.744, 4.284, 15.43], [1.658, 6.716, 18.022], [4.412, 0.335, 21.197], [5.78, 0.338, 22.671], [0.578, 5.589, 20.716], [8.549, 2.085, 20.908], [5.78, 7.337, 22.674], [1.734, 0.569, 19.235], [0.577, 9.087, 20.714], [5.716, 0.297, 17.29], [4.196, 3.53, 13.707], [7.077, 5.583, 22.3], [5.827, 9.087, 20.715], [10.05, 7.413, 19.027], [4.224, 7.428, 19.003], [8.222, 3.833, 22.723], [9.225, 2.078, 17.885], [0.354, 2.791, 16.672], [1.793, 3.095, 17.061], [6.325, 7.358, 14.822], [10.051, 4.884, 14.246], [2.011, 5.846, 13.954], [1.742, 9.334, 18.382], [10.51, 7.261, 13.094], [2.748, 3.413, 15.964], [3.281, 0.997, 13.645], [3.22, 6.645, 13.438], [3.518, 6.255, 11.988], [10.369, 8.942, 11.961]]}, "run_times": ["melt and quench of 2 cells with the learned potential PET-MAD, 64 runs (156 atoms): 1,892 to 5,159 s each on 4 vCPUs (AMD EPYC, Intel Xeon).", "r²SCAN relaxation in VASP, 128 runs (156 atoms): 728 to 9,802 s each on 16 vCPUs (AMD EPYC, Intel Xeon).", "HSE06 single point in VASP, 4 runs (156 atoms): 1,035 to 1,265 s each on 16 vCPUs (AMD EPYC, Intel Xeon)."]}